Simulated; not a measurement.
{"formula": "NbMn2Pd8", "space_group": "C2/m", "property": "magnetic ground state among collinear orders", "method": {"name": "r²SCAN", "program": "dft", "known_error": "On metals of V to Ni other than oxides and halides in our tests, it told rightly whether a magnet has a net moment or is an antiferromagnet in 82 of 96, made strong magnets' net moments 14% too large on average, and gave moments to 13 of 22 that have no magnetic order. Its competing phases and elements may have used any of our builds. Put on one zero, their energies agreed within 0.13 meV per atom in nine of ten, but about one magnetic run in fifty ended in another state."}, "notes": ["The moments are spins alone, and a site's is that within a sphere whose radius is about 0.4 of its atom's shortest bond.", "A label such as Pd1 counts that element's sites, in the structure's order.", "Plain r²SCAN's moments in the antiferromagnetic metals that we tested were about right where the measured ones are large, but 1 to 2 μB too high where those are about 2 μB or less. Plain r²SCAN also gives moments, small or large, to many metals that have no magnetic order."], "caution": "Some of these results are doubtful; see the notes after them.", "structure": {"cell": {"a": 14.039, "b": 3.958, "c": 6.199, "beta": 106.05}, "sites": [["Nb", "2a", 0, 0, 0], ["Mn", "4i", 0.2764, 0, 0.3568], ["Pd", "4i", 0.0956, 0, 0.4523], ["Pd", "4i", 0.1809, 0, 0.9175], ["Pd", "4i", 0.3621, 0, 0.8152], ["Pd", "4i", 0.456, 0, 0.2714]], "relaxed_in": "r²SCAN", "starting_structure": "a calculated one from the Alexandria database"}, "values": {"magnetic_order": "antiferromagnetic", "kind_of_order_is_decided_in_this_method": true, "net_moment_μB_per_formula_unit": 0.0, "site_moments_μB": {"Nb": [0.14, -0.14], "Mn": [4.14, -4.14], "Pd1": [0.03, -0.03], "Pd3": [0.04, -0.04]}, "list_of_orders": [{"order": "spins opposed in all of the Mn–Mn pairs at 2.95 Å, none at 4.67 Å and none at 5.99 Å", "energy_meV_per_magnetic_atom": -51}, {"order": "the ground state's order (spins opposed in all of the Mn–Mn pairs at 2.95 Å, all at 4.67 Å and none at 5.99 Å)", "energy_meV_per_magnetic_atom": -51}, {"order": "spins opposed in all of the Mn–Mn pairs at 2.95 Å, all at 4.67 Å and all at 5.99 Å", "energy_meV_per_magnetic_atom": -38}, {"order": "spins opposed in all of the Mn–Mn pairs at 2.95 Å, none at 4.67 Å and all at 5.99 Å", "energy_meV_per_magnetic_atom": -31}, {"order": "parallel spins", "energy_meV_per_magnetic_atom": 0}]}, "ground_state": {"method": "r²SCAN", "program": "dft", "energy_above_hull_meV_per_atom": 53}, "notes_on_the_results": {"notes": ["By their coarse meshes of k-points, the list's energies can be several meV off.", "Spins are opposed in all of the Mn–Mn pairs at 2.89 Å and in none at 3.96 Å. The spins form alternating (010) layers, 2.0 Å apart.", "This is the lowest state found from 12 collinear starts. The list's distances and energies, per Mn, are from rougher runs with fewer k-points, on the structure relaxed from parallel spins. With the two compared states relaxed and with the full k-points, this state lies 57 meV per Mn below parallel spins. The order that is lowest in the list has no final run to set against this one, so the pattern of the opposed spins is in doubt. The list leaves out further states, from −7.8 up."]}}